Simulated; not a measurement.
{"formula": "Ti4AgGaC2", "space_group": "P6_3/mmc", "property": "Bader charges", "method": {"name": "r²SCAN, with Bader's analysis of the density", "program": "our DFT code", "known_error": "In our tests on over 100 crystals, our DFT code's and VASP's mean charges of an element differed by 0.01 e in the median, and by about 0.3 e at most, in perchlorates, where our DFT code's match a calculation with all the electrons."}, "notes": ["A Bader charge is not an oxidation state: in a salt it's usually smaller, and in an alloy it also counts how the atoms share the space.", "Our own script averages the atoms' charges, and gives any maximum of the density on a bond between two like atoms of a non-metal or metalloid to those atoms.", "Electrons between the atoms, as in an electride, count as an atom's unless the density has a maximum there."], "caution": "The crystal's structure or ground state is in some doubt; see the notes after the results.", "values": {"mean_charges_e": {"Ti": 1.5, "Ag": -0.86, "Ga": -0.95, "C": -2.09}, "mean_basin_volumes_Å3": {"Ti": 9.9, "Ag": 23.2, "Ga": 21.9, "C": 13.1}}, "structure": {"cell": {"a": 3.054, "c": 27.463}, "sites": [["Ti", "4e", 0, 0, 0.1699], ["Ti", "4f", "1/3", "2/3", 0.0862], ["Ag", "2a", 0, 0, 0], ["Ga", "2c", "1/3", "2/3", 0.25], ["C", "4f", "1/3", "2/3", 0.6279]], "relaxed_in": "r²SCAN", "starting_structure": "a calculated one, made by putting other elements into a structure from the Materials Project or the Crystallography Open Database and relaxing it with the learned potential PET-OMat"}, "ground_state": {"method": "r²SCAN", "program": "our DFT code", "energy_above_hull_meV_per_atom": 49, "magnetic_order": "ferromagnetic", "kind_of_order_is_decided_in_this_method": false}, "notes_on_the_results": {"notes": ["The remaining notes are on the crystal's structure and ground state.", "The magnetic order is undecided, since a rougher run with opposed spins, which are slight within the atomic spheres, ended near or below parallel spins and wasn't followed up. DFT often gives a metal weak moments that the real one lacks, so this one's may not be real."]}, "run_times": {"this_property": ["Our DFT code, r²SCAN single point with Bader charges (16 atoms, 512 k-points, spin-polarised): 45 s on 16 vCPUs (AMD EPYC)."]}}